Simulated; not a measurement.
{"formula": "Ca4Al2(CO3)(OH)12·5H2O", "space_group": "P1", "property": "electronic permittivity and Born charges", "method": {"name": "HSE06 perturbation theory, with the ions held, on the structure from r²SCAN+rVV10", "program": "dft", "known_error": "In our tests of HSE06 on 19 crystals without moments, the electronic permittivity was typically 2% from the measured one, and at worst 35% too low, but no tested crystal was molecular or hydrogen-bonded."}, "notes": ["The indices and the reflectance, at normal incidence, hold well below the gap and above the vibrations, and the polarisability is by Clausius and Mossotti's relation. A single permittivity is a mean over directions, and the single index and the reflectance follow from the mean electronic permittivity. The principal indices are listed lowest first, and the birefringence is their spread.", "Tensors have x along a and y in the plane of a and b, and a Born tensor is that of the atom at its site's listed position, with a row for each direction of the field. An element's sites are numbered in the structure's order.", "The structure's stability wasn't tested in HSE06.", "The remaining notes are on the crystal's structure and ground state.", "The gap in r²SCAN+rVV10 is typically 20 to 30% too narrow, by our tests."], "values": {"electronic_permittivity": 2.42, "refractive_index": 1.56, "principal_refractive_indices": [1.538, 1.565, 1.568], "birefringence": 0.029, "reflectance_below_the_gap": 0.047, "electronic_polarisability_Å3_per_formula_unit": 31.8, "electronic_permittivity_tensor": [[2.45, 0.01, 0], [0.01, 2.38, -0.03], [0, -0.03, 2.43]], "born_charges_e": [{"site": "Ca1", "mean": 2.29, "tensor": [[2.39, 0.01, 0.02], [0.03, 2.05, -0.15], [0.01, -0.08, 2.41]]}, {"site": "Ca2", "mean": 2.28, "tensor": [[2.39, 0.12, 0.05], [0.05, 2.19, -0.11], [0.02, -0.13, 2.27]]}, {"site": "Ca3", "mean": 2.26, "tensor": [[2.39, 0, -0.01], [0, 2.16, -0.13], [0.01, -0.17, 2.23]]}, {"site": "Ca4", "mean": 2.28, "tensor": [[2.4, -0.01, 0.01], [0.01, 2.1, -0.16], [0, -0.16, 2.34]]}, {"site": "Al1", "mean": 2.74, "tensor": [[2.87, 0, 0], [0, 2.6, -0.16], [-0.02, -0.19, 2.75]]}, {"site": "Al2", "mean": 2.75, "tensor": [[2.88, 0, -0.01], [0, 2.51, -0.18], [-0.05, -0.14, 2.86]]}, {"site": "H1", "mean": 0.48, "tensor": [[0.49, -0.03, -0.04], [-0.03, 0.45, -0.03], [0.01, -0.04, 0.51]]}, {"site": "H2", "mean": 0.49, "tensor": [[0.35, -0.08, 0], [-0.12, 0.78, 0.14], [0.02, 0.03, 0.33]]}, {"site": "H3", "mean": 0.47, "tensor": [[0.34, -0.02, -0.05], [-0.01, 0.49, 0.19], [-0.04, 0.18, 0.59]]}, {"site": "H4", "mean": 0.48, "tensor": [[0.56, 0.01, 0.03], [-0.02, 0.42, 0], [0.06, 0.01, 0.45]]}, {"site": "H5", "mean": 0.53, "tensor": [[0.32, 0.02, -0.01], [0, 0.9, 0.06], [-0.02, 0.05, 0.36]]}, {"site": "H6", "mean": 0.36, "tensor": [[0.37, -0.06, -0.08], [-0.05, 0.39, -0.04], [-0.06, -0.01, 0.31]]}, {"site": "H7", "mean": 0.67, "tensor": [[0.78, 0.16, -0.57], [0.15, 0.4, -0.17], [-0.46, -0.11, 0.85]]}, {"site": "H8", "mean": 0.66, "tensor": [[0.65, 0.11, -0.41], [0.11, 0.4, -0.14], [-0.44, -0.14, 0.94]]}, {"site": "H9", "mean": 0.64, "tensor": [[0.83, -0.5, 0.3], [-0.38, 0.64, -0.14], [0.25, -0.18, 0.44]]}, {"site": "H10", "mean": 0.52, "tensor": [[0.34, 0.06, -0.01], [0.04, 0.88, 0.04], [-0.01, 0.01, 0.34]]}, {"site": "H11", "mean": 0.37, "tensor": [[0.37, -0.01, -0.02], [0.01, 0.4, -0.02], [-0.02, 0.01, 0.35]]}, {"site": "H12", "mean": 0.45, "tensor": [[0.52, -0.06, 0.11], [-0.07, 0.36, 0.06], [0.11, 0.05, 0.47]]}, {"site": "H13", "mean": 0.59, "tensor": [[0.88, -0.17, 0.25], [-0.14, 0.43, -0.03], [0.28, -0.04, 0.47]]}, {"site": "H14", "mean": 0.42, "tensor": [[0.42, -0.09, -0.08], [-0.07, 0.46, 0.11], [-0.04, 0.07, 0.38]]}, {"site": "H15", "mean": 0.44, "tensor": [[0.35, -0.01, -0.05], [-0.01, 0.43, 0.14], [-0.04, 0.14, 0.54]]}, {"site": "H16", "mean": 0.74, "tensor": [[1.5, 0.29, -0.05], [0.38, 0.4, 0.05], [-0.24, 0, 0.32]]}, {"site": "H17", "mean": 0.39, "tensor": [[0.35, -0.02, -0.02], [-0.02, 0.42, 0], [-0.01, 0.03, 0.39]]}, {"site": "H18", "mean": 0.61, "tensor": [[0.61, -0.3, 0.21], [-0.32, 0.67, -0.19], [0.23, -0.23, 0.55]]}, {"site": "H19", "mean": 0.48, "tensor": [[0.39, 0.17, 0.04], [0.1, 0.66, 0.14], [0.04, 0.18, 0.38]]}, {"site": "H20", "mean": 0.48, "tensor": [[0.32, 0, 0.01], [-0.01, 0.54, 0.21], [0.03, 0.32, 0.59]]}, {"site": "H21", "mean": 0.37, "tensor": [[0.33, -0.04, -0.05], [-0.03, 0.44, -0.06], [-0.04, -0.05, 0.33]]}, {"site": "H22", "mean": 0.72, "tensor": [[0.37, 0.05, -0.25], [0.09, 0.43, -0.26], [-0.38, -0.23, 1.35]]}, {"site": "C", "mean": 2.09, "tensor": [[2.77, 0.72, 0.39], [0.64, 1.23, -0.98], [0.42, -0.97, 2.28]]}, {"site": "O1", "mean": -1.47, "tensor": [[-1.46, 0, -0.07], [0.03, -1.48, 0], [-0.09, 0.14, -1.46]]}, {"site": "O2", "mean": -1.59, "tensor": [[-2.36, -0.45, 0.15], [-0.38, -1.27, 0.13], [0.05, 0.12, -1.15]]}, {"site": "O3", "mean": -1.17, "tensor": [[-1.05, -0.02, 0.26], [-0.04, -1.25, -0.11], [0.22, -0.07, -1.21]]}, {"site": "O4", "mean": -1.38, "tensor": [[-1.44, 0, 0.11], [-0.01, -1.34, 0.2], [0.09, 0.17, -1.36]]}, {"site": "O5", "mean": -1.51, "tensor": [[-1.59, 0.04, 0.03], [0.05, -1.48, 0.05], [0.03, 0.05, -1.45]]}, {"site": "O6", "mean": -1.5, "tensor": [[-1.59, 0.03, 0.05], [0.06, -1.51, 0.04], [0.03, 0.08, -1.4]]}, {"site": "O7", "mean": -1.27, "tensor": [[-1.41, 0, 0.2], [-0.05, -1.25, -0.05], [0.13, -0.06, -1.15]]}, {"site": "O8", "mean": -1.39, "tensor": [[-1.45, -0.03, 0.06], [-0.05, -1.31, 0.22], [0.06, 0.19, -1.41]]}, {"site": "O9", "mean": -1.35, "tensor": [[-1.73, 0.08, 0.05], [-0.05, -1.16, -0.04], [0.19, 0.02, -1.17]]}, {"site": "O10", "mean": -1.42, "tensor": [[-1.51, 0.01, -0.06], [0, -1.27, 0.05], [-0.07, 0.08, -1.49]]}, {"site": "O11", "mean": -1.45, "tensor": [[-1.45, -0.02, -0.09], [-0.01, -1.25, 0.07], [-0.08, 0.03, -1.63]]}, {"site": "O12", "mean": -1.04, "tensor": [[-0.96, 0.2, -0.15], [0.21, -1.13, -0.12], [-0.14, -0.1, -1.02]]}, {"site": "O13", "mean": -1.39, "tensor": [[-1.43, -0.02, 0.07], [-0.03, -1.35, 0.22], [0.07, 0.19, -1.4]]}, {"site": "O14", "mean": -1.47, "tensor": [[-1.61, -0.04, 0.01], [0.03, -1.39, 0], [0.03, -0.03, -1.4]]}, {"site": "O15", "mean": -1.63, "tensor": [[-1.71, 0.16, -0.69], [0.11, -1.11, 0.3], [-0.56, 0.29, -2.06]]}, {"site": "O16", "mean": -1.47, "tensor": [[-1.55, 0.05, 0], [0.05, -1.3, -0.02], [0.02, -0.15, -1.55]]}, {"site": "O17", "mean": -1.55, "tensor": [[-1.45, -0.32, 0.23], [-0.34, -1.52, 0.46], [0.28, 0.5, -1.68]]}, {"site": "O18", "mean": -1.38, "tensor": [[-1.41, -0.04, 0.1], [-0.03, -1.4, 0.23], [0.09, 0.25, -1.33]]}, {"site": "O19", "mean": -1.18, "tensor": [[-0.91, 0.09, 0.09], [0.12, -1.2, 0.14], [0.07, 0.09, -1.44]]}, {"site": "O20", "mean": -1.46, "tensor": [[-1.45, -0.02, -0.08], [0, -1.31, 0.05], [-0.06, 0.04, -1.63]]}]}, "structure": {"cell": {"a": 5.716, "b": 8.35, "c": 9.65, "alpha": 65.93, "beta": 82.24, "gamma": 81.07}, "sites": [["Ca", "1a", 0, 0, 0], ["Ca", "1a", 0.0386, 0.239, 0.611], ["Ca", "1a", 0.5039, 0.5049, 0.4966], ["Ca", "1a", 0.5454, 0.7385, 0.1036], ["Al", "1a", 0.0262, 0.6182, 0.3017], ["Al", "1a", 0.5173, 0.1233, 0.8056], ["H", "1a", -0.0051, 0.5984, 0.8359], ["H", "1a", 0.0025, 0.6216, 0.5596], ["H", "1a", 0.0545, 0.6339, 0.0329], ["H", "1a", 0.0825, 0.2534, 0.121], ["H", "1a", 0.1911, 0.3427, 0.8411], ["H", "1a", 0.2098, 0.878, 0.2984], ["H", "1a", 0.2428, 0.1244, 0.3372], ["H", "1a", 0.2581, 0.6175, 0.7777], ["H", "1a", 0.312, 0.8334, 0.5721], ["H", "1a", 0.3459, 0.3963, 0.2669], ["H", "1a", 0.361, 0.8599, 0.8031], ["H", "1a", 0.4692, 0.4863, 0.9784], ["H", "1a", 0.5092, 0.1275, 0.2949], ["H", "1a", 0.5431, 0.1322, 0.5371], ["H", "1a", 0.4864, 0.1034, 0.0769], ["H", "1a", 0.5804, 0.7617, 0.6176], ["H", "1a", 0.6811, 0.3903, 0.8], ["H", "1a", 0.7212, 0.4089, 0.0355], ["H", "1a", 0.7095, 0.8374, 0.3437], ["H", "1a", 0.8377, 0.9098, 0.7586], ["H", "1a", 0.849, 0.3566, 0.308], ["H", "1a", 0.8803, 0.147, 0.2315], ["C", "1a", 0.9028, 0.945, 0.5038], ["O", "1a", 0.0891, 0.5498, 0.508], ["O", "1a", 0.1004, 0.006, 0.4983], ["O", "1a", 0.1538, 0.5522, 0.8683], ["O", "1a", 0.1774, 0.8315, 0.2277], ["O", "1a", 0.2075, 0.2311, 0.83], ["O", "1a", 0.3368, 0.5085, 0.2762], ["O", "1a", 0.3587, 0.1808, 0.2499], ["O", "1a", 0.3689, 0.9094, 0.8763], ["O", "1a", 0.4209, 0.7248, 0.6188], ["O", "1a", 0.4538, 0.1919, 0.5977], ["O", "1a", 0.5838, 0.053, 0.0117], ["O", "1a", 0.6257, 0.5186, 0.9755], ["O", "1a", 0.6662, 0.3372, 0.7303], ["O", "1a", 0.7158, 0.733, 0.3225], ["O", "1a", 0.7636, 0.0273, 0.3957], ["O", "1a", 0.8265, 0.0106, 0.7854], ["O", "1a", 0.8462, 0.8053, 0.6168], ["O", "1a", 0.8751, 0.4059, 0.378], ["O", "1a", 0.9253, 0.2227, 0.1223], ["O", "1a", 0.9588, 0.687, 0.0968]], "relaxed_in": "r²SCAN+rVV10", "starting_structure": "a measured one from the Crystallography Open Database"}, "ground_state": {"method": "r²SCAN+rVV10", "program": "dft", "energy_above_hull_meV_per_atom": 0, "magnetic_order": "none"}, "notes_on_the_results": {"notes": ["Light that passes straight through the layers has indices of 1.564 and 1.567, which differ by 0.003."]}, "run_times": {"this_property": ["HSE06 single point (49 atoms, 8 k-points): 41 s on 16 vCPUs (Intel Xeon).", "HSE06 DFPT permittivity and Born charges with their ground state (49 atoms, 8 k-points, further k-points of its own for the field's response): 3.0 min on 16 vCPUs (Intel Xeon).", "Together these used 58 vCPU-minutes."]}}